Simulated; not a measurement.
{"formula": "Y2Ga2Sn", "space_group": "Cmmm", "property": "Bader charges", "method": {"name": "r²SCAN, with Bader's analysis of the density", "program": "our DFT code", "known_error": "In our tests on over 100 crystals, our DFT code's and VASP's mean charges of an element differed by 0.01 e in the median, and by about 0.3 e at most, in perchlorates, where our DFT code's match a calculation with all the electrons."}, "notes": ["A Bader charge is not an oxidation state: in a salt it's usually smaller, and in an alloy it also counts how the atoms share the space.", "Our own script averages the atoms' charges, and gives any maximum of the density on a bond between two like atoms of a non-metal or metalloid to those atoms.", "Electrons between the atoms, as in an electride, count as an atom's unless the density has a maximum there.", "The values leave out spin–orbit coupling."], "caution": "The crystal's structure or ground state is in some doubt; see the notes after the results.", "values": {"mean_charges_e": {"Y": 1.56, "Ga": -1.0, "Sn": -1.13}, "mean_basin_volumes_Å3": {"Y": 17.4, "Ga": 23.0, "Sn": 35.3}}, "structure": {"cell": {"a": 4.064, "b": 13.696, "c": 4.174}, "sites": [["Y", "4i", 0, 0.1306, 0], ["Ga", "4j", 0, 0.2992, 0.5], ["Sn", "2c", 0.5, 0, 0.5]], "relaxed_in": "r²SCAN", "starting_structure": "a calculated one from the Alexandria database"}, "ground_state": {"method": "r²SCAN", "program": "our DFT code", "energy_above_hull_meV_per_atom": 79, "magnetic_order": "none"}, "notes_on_the_results": {"notes": ["The remaining notes are on the crystal's structure and ground state.", "Another structure of this formula, one from OQMD in space group P4/mbm, lies 29 meV per atom below the crystal."]}, "run_times": {"this_property": ["Our DFT code, r²SCAN single point with Bader charges (5 atoms, 768 k-points): 35 s on 4 vCPUs (Intel Xeon)."]}}